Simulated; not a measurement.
{"formula": "SrCo2(PO4)2", "space_group": "P-1", "property": "lattice thermal conductivity", "of": {"temperature_K": 300}, "method": {"name": "the phonons' Boltzmann equation with three-phonon, four-phonon and isotope scattering but none by spins, and wave-like tunnelling between branches, on forces from r²SCAN+U", "program": "The DFT code, phono3py 4.13 and FourPhonon 1.3, with our own scripts for the force constants", "known_error": "In our test of r²SCAN near 300 K on 44 crystals that are bonded in three dimensions, it lay typically 13% above single crystals' measured values and 50% above polycrystals', and one in ten was off by a factor of 2. None of those was a metal or a magnet, or held hydrogen."}, "notes": ["The crystal is taken as perfectly ordered, and any mixing of its elements on one kind of site, as in a solid solution, would usually lower the conductivity, and greatly if their masses differ widely.", "The conductivity is a mean over directions, for the perfect lattice as it is at 0 K, whether or not that survives to this temperature.", "The force constants were fitted to the forces in 142 randomly displaced supercells, with Born charges found by perturbation theory with PBEsol+U, on the crystal as relaxed in that, with a U of 3.32 eV on Co.", "The forces are those of the ferrimagnetic state that was calculated, at 0 K. Heat that the spins carry is left out, and so is their scattering of phonons. That scattering would lower the lattice's part, above all where the spins are disordered. In our test at 300 K, MnF₂, MnO and MnTe, and NiO and Fe₂O₃ with a U, came out at 0.7 to 1.4 times their measured conductivities, but Cr₂O₃ at 3.4 times.", "The strongest bonds set the cubic forces' share, which says little of a loosely held atom.", "The carriers' medians are weighted by the heat that each mode carries, and that of the free path needn't be the product of the other two. These medians follow whichever modes still carry the heat, so more scattering can raise them.", "Branches are counted from the lowest at each wavevector.", "The phonons' mesh has 225 wavevectors, and a listed mode's share of the heat is that of all its equivalent wavevectors together. The modes nearest Γ also stand for the longer waves that the mesh misses, so their shares, and those of the lowest frequencies, depend on the mesh. The four-phonon rates are sampled at random, so the lifetime and share of a mode that is scattered mostly that way can be far off.", "Tunnelling between branches is in the conductivity, and is left out of the shares of the heat and of the medians.", "An element's sites are numbered in the order in which the structure lists them.", "The heat capacity and the diffusivity too are the vibrations' alone.", "Wavevectors q are in the reciprocal axes of the conventional cell.", "The remaining notes are on the crystal's structure and ground state.", "In our tests on oxides, the gap in r²SCAN with a U missed measured ones by 0.5 eV on average, and was about as often too wide as too narrow.", "r²SCAN+U can choose the wrong magnetic order, or give one to a crystal that really has none."], "structure": {"cell": {"a": 5.02, "b": 8.661, "c": 9.294, "alpha": 114.27, "beta": 102.92, "gamma": 92.97}, "sites": [["Sr", "2i", 0.225, 0.2336, 0.0531], ["Co", "2i", 0.1592, 0.4174, 0.706], ["Co", "2i", 0.3845, 0.1082, 0.4145], ["P", "2i", 0.106, 0.7805, 0.6894], ["P", "2i", 0.3066, 0.7081, 0.187], ["O", "2i", 0.0088, 0.3347, 0.8414], ["O", "2i", 0.0092, 0.6196, 0.7066], ["O", "2i", 0.0267, 0.9355, 0.8186], ["O", "2i", 0.0695, 0.2313, 0.4783], ["O", "2i", 0.3553, 0.7538, 0.0535], ["O", "2i", 0.4165, 0.7958, 0.6992], ["O", "2i", 0.423, 0.8662, 0.3588], ["O", "2i", 0.4406, 0.5568, 0.2007]], "relaxed_in": "r²SCAN+U (U = 2.3 eV on Co)", "starting_structure": "a calculated one from the Materials Project"}, "values": {"conductivity_W_per_m_K": 2.2, "conductivity_by_axis_W_per_m_K": {"a": 2.5, "b": 2.1, "c": 2.1}, "principal_conductivities_W_per_m_K": [1.8, 2.2, 2.5], "isotopically_pure_conductivity_W_per_m_K": 2.2, "conductivity_in_100_nm_grains_W_per_m_K": 1.7, "conductivity_by_axis_within_one_100_nm_grain_W_per_m_K": {"a": 1.9, "b": 1.6, "c": 1.6}, "frequency_below_which_heat_is_carried_in_100_nm_grains_cm-1": {"50%": 50, "90%": 133}, "percent_of_heat_by_the_lowest_three_branches_in_100_nm_grains": 75, "lattice_thermal_diffusivity_mm2_per_s": 1.0, "isochoric_heat_capacity_MJ_per_m3_K": 2.08, "heat_carriers": {"median_free_path_nm": 31, "median_speed_km_per_s": 2.6, "median_lifetime_ps": 8.7, "percent_of_heat_capacity_that_carries_half_the_heat": 0.53}, "frequency_below_which_heat_is_carried_cm-1": {"50%": 44, "90%": 107}, "percent_of_heat_by_frequency_cm-1": {"0 to 20": 3, "20 to 40": 39, "40 to 60": 33, "60 to 80": 10, "80 to 100": 4, "100 to 120": 3, "120 to 140": 2, "140 to 160": 2, "160 to 180": 1, "over 180": 4}, "percent_of_heat_by_branch": {"1": 34, "2": 31, "3": 17, "4": 3, "5": 2, "6": 1, "7 to 78": 13}, "modes_that_carry_the_most_heat": [{"branch": 1, "at": "q = (1/9, 0, 0)", "equivalent_wavevectors": 2, "frequency_cm-1": 19, "speed_km_per_s": 2.5, "lifetime_ps": 51, "percent_of_heat": 3.1}, {"branch": 3, "at": "q = (1/9, 0, 0)", "equivalent_wavevectors": 2, "frequency_cm-1": 42, "speed_km_per_s": 5.3, "lifetime_ps": 10, "percent_of_heat": 2.9}, {"branch": 1, "at": "q = (0, 0, 1/5)", "equivalent_wavevectors": 2, "frequency_cm-1": 22, "speed_km_per_s": 2.8, "lifetime_ps": 35, "percent_of_heat": 2.8}, {"branch": 2, "at": "q = (0, 1/5, 0)", "equivalent_wavevectors": 2, "frequency_cm-1": 21, "speed_km_per_s": 2.6, "lifetime_ps": 37, "percent_of_heat": 2.7}, {"branch": 1, "at": "q = (0, 1/5, −1/5)", "equivalent_wavevectors": 2, "frequency_cm-1": 24, "speed_km_per_s": 3.0, "lifetime_ps": 25, "percent_of_heat": 2.5}, {"branch": 2, "at": "q = (1/9, 0, 0)", "equivalent_wavevectors": 2, "frequency_cm-1": 26, "speed_km_per_s": 3.4, "lifetime_ps": 22, "percent_of_heat": 2.5}, {"branch": 2, "at": "q = (0, 1/5, −1/5)", "equivalent_wavevectors": 2, "frequency_cm-1": 28, "speed_km_per_s": 3.3, "lifetime_ps": 21, "percent_of_heat": 2.4}, {"branch": 1, "at": "q = (0, 1/5, 0)", "equivalent_wavevectors": 2, "frequency_cm-1": 20, "speed_km_per_s": 2.5, "lifetime_ps": 34, "percent_of_heat": 2.3}], "heat_capacity_weighted_anharmonic_linewidth_percent_of_frequency": 3.3, "cubic_forces_at_classical_thermal_displacements_percent_of_harmonic": 14, "four_phonon_percent_of_heat_carrying_phonons_scattering": 19, "tunnelling_percent_of_conductivity": 15}, "ground_state": {"method": "r²SCAN+U", "program": "dft", "energy_above_hull_meV_per_atom": 0, "magnetic_order": "ferrimagnetic"}, "notes_on_the_results": {"notes": ["The direction of the lowest principal value lies 30° from the normal to a and b.", "The conductivity would be 26% higher without four-phonon scattering, and unchanged in the relaxation-time approximation.", "Our own correction for the longest sound waves, which phono3py's mesh samples poorly, gives 17% of the conductivity.", "The grains' walls are taken to scatter every phonon. The conductivity in grains includes 0.33 W/(m K) of tunnelling, which was calculated again with the walls' scattering added to the modes' widths. The values by axis within one grain include tunnelling.", "Tunnelling isn't calculated again for the mean values without four-phonon scattering and with one isotope of each element, but is held at 0.33 W/(m K).", "By the fitted force constants, the lowest optical mode at Γ is 67 cm⁻¹, with 35% of its kinetic energy on O (10% on O4), 28% on Co (21% on Co2), 21% on Sr and 16% on P (13% on P1); and the lowest mode of the waves that double the cell, at q = (0, 1/2, 0), is 43 cm⁻¹, moving the atoms mostly along a, with 32% of its kinetic energy on O, 32% on Co (19% on Co1 and 13% on Co2), 20% on Sr and 16% on P. A mode can be low because its atoms are heavy, so these shares needn't show which atom is held most loosely.", "A separate calculation of its harmonic spectrum, by frozen waves, found no imaginary mode at its own wavevectors.", "The remaining notes are on the crystal's structure and ground state.", "Its opposed Co moments are equal, as in an antiferromagnet, and it counts as ferrimagnetic only because no symmetry relates their sites."]}, "run_times": {"this_property": ["Drawing of randomly displaced supercells: 7 s on 4 vCPUs (AMD EPYC).", "r²SCAN+U single point, 146 runs (spin-polarised): from 20 s (78 atoms, 4 k-points) to 1.7 min (130 atoms, 6 k-points) on 16 vCPUs (AMD EPYC), summing to 1.9 h.", "PBEsol+U single point, 3 runs (26 atoms, spin-polarised): from 13 s (36 k-points) to 40 s (128 k-points) on 16 vCPUs (AMD EPYC), summing to 66 s.", "PBEsol+U search for the lowest filling of the orbitals (26 atoms, 12 k-points, spin-polarised, light settings): 1.8 min on 4 vCPUs (AMD EPYC).", "PBEsol+U relaxation (26 atoms, 36 k-points, spin-polarised, 6 steps): 46 s on 16 vCPUs (AMD EPYC).", "PBEsol+U single point with band energies, 2 runs (26 atoms, 128 k-points, spin-polarised): 41 s (bands at 45 k-points) and 63 s (bands at 152 k-points) on 16 vCPUs (AMD EPYC).", "PBEsol+U DFPT permittivity and Born charges with their ground state (26 atoms, 36 k-points, further k-points of its own for the field's response, spin-polarised): 2.2 min on 16 vCPUs (AMD EPYC).", "phono3py and FourPhonon, phonon Boltzmann transport with three-phonon scattering and randomly sampled four-phonon processes, after a fit of force constants to given forces (26 atoms, 225 three-phonon q-points): 22 min on 16 vCPUs (Intel Xeon).", "Together these used 37 vCPU-hours."]}}